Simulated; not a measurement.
{"formula": "Y2AlGe2", "space_group": "Immm", "property": "optical response and colour of a metal", "method": {"name": "r²SCAN", "program": "dft", "known_error": "In our tests on 21 metals, its reflectance near 633 nm missed the measured one by 4 percentage points in the median, but by 19 to 28 in copper, TiN and AuAl₂, and in an earlier test by 38 in VN."}, "notes": ["The spectrum is that of independent particles, without local fields or spin–orbit coupling. The free electrons' damping isn't calculated, but taken as 0.1 eV. The transitions between bands are smeared by 0.1 eV, and their lifetimes, which would smooth peaks and dips, are left out.", "A reflectance is a flat surface's at normal incidence, and the colour is that of its mirror reflection in daylight. They and ε are means over polarisations. The film is free-standing and has that mean ε, and the sunlight is AM1.5G. The sphere is far smaller than the wavelength, and a value for a range is a mean over photon energy.", "The lowest plasmon is taken as the first energy at which ε₁ rises through zero with an ε₂ under 2, or under 5 if that zero is sharp. The strongest peak of energy loss can lie far higher. Over 8 eV ε₁ often grazes zero, so the plasmon can be many eV wide, and another zero could have counted. Its energy hasn't been tested against measurement."], "values": {"unscreened_plasma_energy_of_free_electrons_eV": 4.45, "least_unscreened_plasma_energy_over_polarisations_eV": 3.2, "polarisation_of_plasmon_and_onset": "along b", "lowest_plasmon_eV": 14.99, "interband_onset_eV": null, "reflectance_percent": {"450 nm": 49, "550 nm": 50, "633 nm": 51, "650 nm": 51}, "permittivity_at_633_nm": {"ε1": 3.9, "ε2": 17}, "interband_ε2": {"0.5 eV": 33, "0.75 eV": 17, "1 eV": 15, "1.25 eV": 18, "1.5 eV": 19, "2 eV": 17, "3 eV": 15, "5 eV": 9.9}, "colour_CIELAB": {"L*": 76, "a*": 1, "b*": 1, "C*": 1}, "sunlight_absorbed_by_an_opaque_piece_percent": 47, "daylight_through_a_10_nm_film_percent": 26, "width_of_hyperbolic_range_eV": 0.0, "absorption_of_a_small_sphere_in_water_um2_per_um3": {"400 to 700 nm": 13, "700 to 1350 nm": 4.9}, "mean_interband_ε2_from_800_to_2500_nm": 19}, "structure": {"cell": {"a": 4.092, "b": 5.986, "c": 8.717}, "sites": [["Y", "4i", 0, 0, 0.2882], ["Al", "2b", 0, 0.5, 0.5], ["Ge", "4g", 0, 0.2832, 0]], "relaxed_in": "r²SCAN", "starting_structure": "a calculated one from the Alexandria database"}, "ground_state": {"method": "r²SCAN", "program": "dft", "energy_above_hull_meV_per_atom": 5, "magnetic_order": "none"}, "notes_on_the_results": {"notes": ["The free electrons' plasma energy is 4.45 eV (3.9 along a, 5.9 along b and 3.2 along c). The plasmon is given for light polarised along b, where the crystal conducts best. With the transitions between bands, the lowest plasmon lies at 14.99 eV, where that polarisation's ε₁ rises through zero and ε₂, with the free electrons' part, is 0.17.", "Up to 8 eV, the mean ε₂ of the transitions between bands has a local peak of 19 at 1.4 eV. For light polarised along b, the ε₂ of the transitions between bands is already over 1 at 0.3 eV, the lowest energy that is looked at, so no onset is given. A clear window, in which it stays under 1 just above the plasmon, is looked for only where the plasmon lies under 5 eV.", "At 633 nm, by axis, ε is 8.2 + 16i along a, −9.9 + 21i along b and 13 + 15i along c. Depending on the polarisation, it reflects 45% along a, 65% along b and 44% along c, a contrast of 21 points.", "The absorption of a small sphere of it in water has no strong, clear peak between 0.5 and 5 eV, but rises to 54 μm² per μm³ by 5 eV. The sphere's plasmon needs ε₁ near −3.5 and a small ε₂.", "From 0.80 eV to 4.39 eV, ε₁ is negative for one polarisation and positive for another, and that is the widest of several such stretches. But to count as hyperbolic it has to be larger in size than ε₂ in both, and no such range is 0.05 eV wide. Within that stretch it comes nearest at 1.03 eV, where ε is 7.3 + 14i along a, −21 + 27i along b and 6.6 + 9.1i along c."]}, "run_times": {"this_property": ["r²SCAN single point with independent-particle optics (5 atoms, 576 k-points, 288-point k-mesh for the optics, 69 bands, k·p interpolation between the k-points): 51 s on 4 vCPUs (AMD EPYC)."]}}